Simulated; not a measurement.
{"formula": "Sr2NdTaO6", "space_group": "P2_1/c", "property": "point defect", "of": {"defect": "Li on Sr's site"}, "method": {"name": "DD-RSH-CAM supercell at one k-point, with the atoms held where r²SCAN left them after a search in PBEsol, and corrected for its size", "program": "VASP 6.6.1, with our DFT code for the band gap and the permittivities, and pydefect 0.10.1 for the correction", "known_error": "Four deep acceptors' levels were 0.4 to 1.2 eV deeper than measured."}, "notes": ["Charges from +1 to −1 were calculated, in a supercell of 80 atoms whose images lie 11.7 Å apart. There, at one mean-value k-point, away from Γ, VASP relaxed nine defect structures with PBEsol, and then, with r²SCAN, the best at each charge that the defect held. A relaxation stops, often at its first step in the second functional, once it is predicted to gain under 4 meV more in the first or 8 meV in the second, and that gain is counted. One that runs out of steps may have up to 50 meV left. The size correction (after Kumagai and Oba) uses a static permittivity of 27 to 36 by axis.", "This Li has no valence electron left to give once the defect's charge is −1, so at +1 the further holes are on the host's atoms. Only the nearest neighbours are listed, so longer bonds may be left out.", "The remaining notes are on the crystal's structure and ground state.", "Nd is calculated as trivalent, with its 4f electrons held in the core, so their moment and levels are left out. Its PAW file is pslibrary's, regenerated with an added f projector that was set by agreement with VASP.", "The gap in r²SCAN is usually too narrow, but the 4f levels that are left out, above all Pr's and Tb's, can really lie inside a wide gap, and make the real one narrower still.", "The ground state's values with spin–orbit coupling are our DFT code's without it, plus the changes that VASP finds in r²SCAN, since our DFT code can't add it with our PAW files that hold 4f electrons in the core."], "caution": "Some of these results are doubtful; see the notes after them.", "structure": {"cell": {"a": 5.871, "b": 6.015, "c": 10.203, "beta": 124.82}, "sites": [["Sr", "4e", 0.2604, 0.0443, 0.7487], ["Nd", "2a", 0, 0, 0], ["Ta", "2d", 0.5, 0, 0.5], ["O", "4e", 0.1772, 0.0352, 0.2722], ["O", "4e", 0.2735, 0.6863, 0.0469], ["O", "4e", 0.3732, 0.2729, 0.555]], "relaxed_in": "r²SCAN", "starting_structure": "a measured one from the Crystallography Open Database"}, "values": {"host_band_gap_eV": 6.64, "stable_charges": [1, -1], "further_charges_may_be_stable": true, "transition_levels": [{"charges": "+1/-1", "above_valence_band_eV": 1.84, "below_conduction_band_eV": 4.8}]}, "ground_state": {"method": "r²SCAN", "program": "our DFT code", "energy_above_hull_meV_per_atom": 0, "magnetic_order_without_4f_moments": "none"}, "notes_on_the_results": {"notes": ["VASP then ran DD-RSH-CAM on three of the defect's structures and on the perfect cell, with the atoms held. Those are the states that were stable in r²SCAN or might become so, and the hybrid hasn't tested any other charge. The valence-band top is the perfect cell's highest level, moved by r²SCAN's step from its k-point to the true top, and the gap of 6.6 eV is DD-RSH-CAM's by our DFT code. These values leave out spin–orbit coupling, which narrows the ground state's gap by 0.06 eV. The 4f electrons of Nd are held in the core, so any band edge, level or trapping that they would bring is left out. DD-RSH-CAM's share of exact exchange falls from 100% at short range to 24% at long range, which is the inverse of the crystal's electronic permittivity, and is half way between at 0.3 Å. Where a band edge is made of d levels whose shell isn't full, DD-RSH-CAM's gap can be far too wide: by 1 to 3 eV in the monoxides from MnO to NiO (Liu et al., 2020, J. Phys.: Condens. Matter 32, 015502). In our tests it is 0.7 eV too wide in TiO₂, whose shell is empty, and in LiCoO₂, whose cobalt has no moment, it is 6.5 eV where HSE06 gives 4.2.", "As the Fermi level rises through the gap, the defect's charge goes from +1 to −1. (+1/−1) lies 1.84 eV above the valence-band top and 4.80 eV below the conduction-band bottom. It takes more than one electron at once, but there the charge 0 lies 0.05 eV higher, so near that a negative U isn't shown.", "Counting from the valence-band top, the study from r²SCAN's energies, in HSE06's gap of 5.3 eV, has (+1/0) unsettled at 0.53 eV; (0/−1) at 1.05 eV. That puts (0/−1) 4.22 eV below HSE06's conduction-band bottom. That study's energy at a charge of 0 isn't plain r²SCAN's, whose self-interaction tends to spread a carrier. The trapped hole's energy is taken from its orbital, as calculated in the same structure without that carrier.", "At a charge of −1, it has 4 O at 2.01 to 2.33 Å, where Sr had 8 O at 2.50 to 3.01 Å (of which 5 O are now 3.57 to 3.89 Å away), and lies 1.1 Å off the site. At a charge of +1, it has 4 O at 1.97 to 2.71 Å, where Sr had 8 O at 2.50 to 3.01 Å (of which 4 O are now 3.44 to 3.89 Å away), and lies 0.9 Å off the site, and 2 O atoms have moved 0.8 to 0.9 Å towards the defect's site, and two O have formed a bond of 1.51 Å.", "At a charge of +1, DD-RSH-CAM leaves a force of 1.2 eV/Å, net of any in the perfect cell, on an atom, so that state might gain up to some tenths of an eV by relaxing. With self-interaction taken out, the study in r²SCAN traps a hole 1.05 eV from the valence-band top, at a charge of 0. Methods can differ by half an eV or more on such a carrier, even on one structure."]}, "run_times": {"this_property": ["Our DFT code, r²SCAN DFPT permittivity and Born charges with their ground state (20 atoms, 36 k-points, 144-point k-mesh for the field's response in a reduced basis): 2.5 min on 16 vCPUs (AMD EPYC).", "Our DFT code, RPA@r²SCAN dielectric matrix at one q-point with its ground state (20 atoms, 2 k-points, 1,234 empty bands, 150 eV screening cutoff): 32 s on 16 vCPUs (Intel Xeon).", "Our DFT code, DD-RSH-CAM single point (20 atoms, 24 k-points): 75 s on 16 vCPUs (Intel Xeon).", "Our DFT code, DD-RSH-CAM's screened stand-in single point with band energies (20 atoms, 24 k-points, bands at 4 k-points): 92 s on 16 vCPUs (AMD EPYC).", "Our DFT code, r²SCAN single point (20 atoms, 36 k-points): 9 s on 4 vCPUs (Intel Xeon 6975P-C).", "Our DFT code, HSE06 single point with band energies (20 atoms, 24 k-points, bands at 4 k-points): 97 s on 16 vCPUs (AMD EPYC).", "Our DFT code, r²SCAN single point with band energies (20 atoms, 64 k-points, bands at 4 k-points): 29 s on 4 vCPUs (AMD EPYC).", "Our DFT code, r²SCAN DFPT Γ-point phonons, permittivity and Born charges with their ground state (20 atoms, 36 k-points, 144-point k-mesh for the field's response in a reduced basis): 9.6 min on 16 vCPUs (AMD EPYC).", "pydefect, finite-size charge corrections, 20 runs: 2 s each on 4 vCPUs (AMD EPYC), summing to 40 s.", "Its runs, timed or not, include those on the perfect crystal, and the semilocal search for the defect's structures."]}}